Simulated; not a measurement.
{"formula": "FeRh5Ga6", "space_group": "Immm", "property": "Bader charges", "method": {"name": "r²SCAN, with Bader's analysis of the density", "program": "our DFT code", "known_error": "In our tests on over 100 crystals, our DFT code's and VASP's mean charges of an element differed by 0.01 e in the median, and by about 0.3 e at most, in perchlorates, where our DFT code's match a calculation with all the electrons."}, "notes": ["Sites are numbered by element in the order of the structure's list, and are given only where an element's atoms differ by 0.05 e or more.", "A Bader charge is not an oxidation state: in a salt it's usually smaller, and in an alloy it also counts how the atoms share the space.", "Our own script averages the atoms' charges, and gives any maximum of the density on a bond between two like atoms of a non-metal or metalloid to those atoms.", "Electrons between the atoms, as in an electride, count as an atom's unless the density has a maximum there.", "The remaining notes are on the crystal's structure and ground state.", "r²SCAN puts the magnetic metals Cr, Fe and Co too low in energy beside many of their compounds, so one that has been made can seem unstable, most of all where that element is among its competing phases.", "r²SCAN can give a metal moments that are too large, or that the real one lacks, and can choose the wrong order."], "values": {"mean_charges_e": {"Fe": -0.02, "Rh": -0.69, "Ga": 0.58}, "charges_of_unlike_sites_e": {"Rh1": -0.73, "Rh2": -0.62, "Rh3": -0.74, "Ga1": 0.53, "Ga2": 0.6}, "mean_basin_volumes_Å3": {"Fe": 12.0, "Rh": 16.3, "Ga": 11.1}}, "structure": {"cell": {"a": 4.231, "b": 5.936, "c": 12.719}, "sites": [["Fe", "2a", 0, 0, 0], ["Rh", "2d", 0.5, 0, 0.5], ["Rh", "4i", 0, 0, 0.3362], ["Rh", "4j", 0.5, 0, 0.1729], ["Ga", "4h", 0, 0.2619, 0.5], ["Ga", "8l", 0, 0.2443, 0.1629]], "relaxed_in": "r²SCAN", "starting_structure": "a calculated one from the Alexandria database"}, "ground_state": {"method": "r²SCAN", "program": "our DFT code", "energy_above_hull_meV_per_atom": 43, "magnetic_order": "antiferromagnetic"}, "run_times": {"this_property": ["Our DFT code, r²SCAN single point with Bader charges (24 atoms, 288 k-points, spin-polarised): 3.0 min on 16 vCPUs (Intel Xeon)."]}}